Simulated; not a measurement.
{"title": "HF breaking the Si–O back bond of (*O)₃SiF, with iPrOH as the proton's relay, on amorphous SiO₂ with 4.1 OH per nm², at site 1", "sort": "cleavage of a back bond", "process": "chemical etching, by neutral molecules or atoms in a vacuum, with no ions, light or solvent", "equation": "(*O)₃SiF + HF(g) + iPrOH(g) → (*O)₂SiF₂ + *OH + CH₃(CH(CH₃)(OH))(g)", "notation": "A star marks an atom that is bound to the rest of the solid, a dot a dangling bond, and (g) one molecule or atom in the gas.", "surface": "amorphous SiO₂ with 4.1 OH per nm². On the reacting Si atom, F took the place of OH. The values are those of this slab's site 1 alone, and a glass's other sites can differ widely, even with the same formula.", "molecules": ["HF, hydrogen fluoride", "iPrOH, isopropanol"], "series": [{"series": "A molecule breaks one of a surface atom's bonds (the etchant: HF; the surface: amorphous SiO₂ with 4.1 OH per nm²; the site: 1; the bond: to *O (a back bond); the atom's end groups: F; the atom's bonds to the solid: 3)", "what_changes": "the proton's relay", "here": "iPrOH"}, {"series": "A molecule breaks one of a surface atom's bonds (the etchant: HF; the proton's relay: iPrOH; the atom's end groups: F; the atom's bonds to the solid: 3; the kind of bond: one to the solid)", "what_changes": "the surface and its site", "here": "amorphous SiO₂ with 4.1 OH per nm²; site 1; (*O)₃SiF; bond to *O (a back bond)"}, {"series": "A molecule breaks one of a surface atom's bonds (the etchant: HF; the proton's relay: iPrOH; the surface: amorphous SiO₂ with 4.1 OH per nm²; the site: 1; the atom's end groups at first: F; the kind of bond: one to the solid; the earlier steps' gas: HF)", "what_changes": "the number of earlier steps on that atom", "here": "0, (*O)₃SiF, bond to *O (a back bond)"}], "method": {"slab": "The slab was cut from a glass that the learned potential PET-MAD-S 1.6 quenched from the melt, and that r²SCAN+rVV10 relaxed to zero stress. Its lower part is held, and the cut bonds there are capped with H or OH. That potential chose which silanols to condense, and annealed the top, and r²SCAN+rVV10 then chose among several forms. For this record DFT relaxed all but the 34 held atoms of the slab's 100 (Si₂₉H₁₁O₅₉F), in a periodic cell of 12.05 by 12.04 Å at 91° (1.45 nm²) that is 27.5 Å high. The cell's sides and the held atoms' places were set beforehand, with our DFT code, another plane-wave PAW code.", "dft": "Plane-wave PAW DFT in VASP 6.6.1, with a cutoff of 500 eV, the Γ point alone, Gaussian smearing of 0.01 eV and a dipole correction. Each gas is one molecule in a box, at the same cutoff. The PAW datasets are VASP's C_GW_new, F_GW_new, H_GW, O_GW_new and Si, whose projectors are applied in real space on slabs. Structures were converged on r²SCAN+rVV10's own forces, to 0.03 eV/Å unless a doubt says otherwise, by our optimiser, in which a learned potential only chooses the next point. Each energy is then a single point from a fresh start, with its total moment held at a whole number. Where a closed shell on a slab had orbitals that polarise easily, or a narrow gap, a start with opposed moments was tried too, and a triplet if that won, if the gap was narrow or, in r²SCAN+rVV10, if one atom had filled and empty levels close together. A molecule with a small gap was tried at other total moments. Other methods began from r²SCAN+rVV10's moments, and on a slab kept an open shell's total. The lowest state is given, and that search can miss a lower one. The values in HSE06-D3(BJ), rev-vdW-DF2 and RPBE are such single points on r²SCAN+rVV10's structures, and not those methods' own minima or saddles. RPBE has no dispersion term, so can put a state that dispersion binds, as it does a large adsorbed molecule, far too high. Short launches in RPBE start each run, seed its spins, and print the charges of r²SCAN+rVV10's orbitals, which they then hold still. Their energies and forces, of which VASP can warn, aren't used. HSE06's exact exchange is on VASP's coarser grid (PRECFOCK = Fast), which by an estimate puts about 1% of such cases off by 0.02 to 0.05 eV, or over 10% of a small value.", "search": "Paths were searched with the potential PET-MAD (PET-MAD-S 1.6, learned from r²SCAN without spin), with D3(BJ) added. From 3 choices of reacting atoms it relaxed 179 poses with the bonds half made, tried to climb from 29 of them to saddles, and drove the bonds from 16 other starts, and found 19 paths, repeats included. 7 of the lowest paths were then tried in DFT. The record gives one that runs downhill from the gas if there is one, and otherwise the lowest, preferring those without side reactions. Each saddle has a negative curvature in DFT, and was followed down on both sides. A lower path, or another reaction altogether, may exist. Any barrier between the gas and the path's start wasn't searched for in DFT. Beside those counts, a second search from 40 new starts, with another learned potential, offered DFT two further paths. The path that is given came from it. The lowest product was also sought by a second search, from new starts. Adsorbed forms were then sought again, by 236 relaxations on PET-MAD, this time also keeping those in which a proton passes to a base. DFT relaxed 2 of the new forms, which gave the adsorbed complex.", "clusters": "A value “on a cluster” is the slab's in HSE06-D3(BJ), plus the named method's less HSE06-D3(BJ)'s on C3H14F2O4Si2, which is cut from each structure around the reacting atoms, with H on its 5 cut bonds. A gas is its own cluster. Those runs are PySCF's, all-electron and scalar-relativistic (X2C), with density fitting and no counterpoise correction. The functionals are in x2c-TZVPPall with added diffuse functions, and the VV10 and rVV10 terms are evaluated on densities that were converged without them. CCSD(T) is on restricted Hartree–Fock orbitals in x2c-TZVPPall, with a frozen core, and without the empty natural orbitals that MP2 and HSE06 hardly fill. MP2 adds those orbitals and the step to x2c-QZVPPall with diffuse functions, without extrapolating. Whatever the cluster leaves out, such as most of a molecule's binding by dispersion, stays the hybrid's. As a test of the cut, the change from r²SCAN+rVV10 to HSE06-D3(BJ) in the barrier differs by 0.03 eV between cluster and slab, or 3% of that value. In six steps of deposition, ωB97M-V's values on a cluster lay a mean 0.07 eV (6%) from its values on the whole slab in our DFT code, mostly binding more, and 0.19 eV (25%) for one adsorption.", "zero_point_terms": "They are harmonic, from the vibrations of 20 atoms at and around the reacting bonds, with all the others held. DFT's are from central differences of 0.03 Å, which soften the turning of an X–H, so that a free H₂'s or HF's reads up to about 200i cm⁻¹. "}, "known_errors": ["Where 17 saddles from the same search were set against experiments, mostly for small molecules on silicon and metals, r²SCAN+rVV10's energy from the gas was off by 0.38 eV on average (70% of their mean size), and too low in 16. Against seven measured activation energies of eliminations from silanes, halodisilanes and germanes in the gas, r²SCAN+rVV10 with zero-point terms was off by 0.18 eV on average (8%), and missed our mark on the changes between like reactions (0.28 eV off, or about 100% of their mean size). On those molecules ωB97M-V (7%) and CCSD(T) (5%) met our marks. The highest step of one atom's removal didn't predict the measured activation energies of eight whole etches of Si and SiO₂, and missed our mark. Three of those, all by halogens or their atoms, had a stage for which no path to a stable product was found, and the other five were off by 0.8 eV on average (about 80%). These checks, and any counts of repeated searches, are from calculations in our DFT code, another code. The quickest 26 of 28 steps that were searched afresh in both codes had the same sort of outcome, though in one a search found only a part of the path. Their r²SCAN+rVV10 barriers and other energies differed by a mean 0.018 eV (under 2%), and by at most 0.05 eV but for two reaction energies (0.13 and 0.28 eV), whose searches probably found different products. The other 2 weren't compared.", "In a random 44 steps with a whole barrier, a harder search from another seed moved that by a mean 0.04 eV (3%), and lowered no highest saddle by over 0.05 eV, but in two it found only a barrier 0.3 or 0.5 eV (5 or 48%) higher. Of eight with a partial or stray path, it lowered one by 1.05 eV (75% of those barriers' mean). Of 11 with no barrier, it gave a saddle in one. ", "Energies are electronic ones, extrapolated to no smearing, with no zero-point, thermal or entropy terms and no spin–orbit coupling. They hold for this slab and coverage, and the slab's size wasn't varied for this case.", "A lower adsorbed form may still lie nearby. "], "doubts": ["This is one patch of 1.5 nm² of one glass, whose sites differ from each other and from other patches'. It has strained small rings, and hollows about 5 Å deep.", "Some of these results are doubtful; see the notes after them."], "reacting_bonds": {"mechanism_searched": "The reacting Si atom gains F, and the O atom from which it parts gains H. The proton goes by way of iPrOH, which takes it and gives up one of its own.", "site_and_mechanism": "by a relay", "bonds_to_form": ["Si74–F101", "O106–H102", "O78–H114"], "bonds_to_break": ["F101–H102", "O106–H114", "Si74–O78"]}, "outcome": "Two saddles were found on the path.", "values": [{"quantity": "barrier", "definition": "The energy of saddle 2 less that of the adsorbed complex. It's the path's largest rise from a minimum to a later saddle. The path itself starts 0.42 eV above the latter, and no barrier between those two was calculated.", "eV": {"r²SCAN+rVV10": 0.96, "CCSD(T) on a cluster": 1.21, "HSE06-D3(BJ)": 1.19, "rev-vdW-DF2": 1.02, "RPBE": 1.15, "ωB97M-V on a cluster": 1.07}, "agreement": "The slab's 3 methods with dispersion span 0.23 eV, or 24% of r²SCAN+rVV10's value.", "zero_point_term_to_add_eV": {"r²SCAN+rVV10": 0.03}}, {"quantity": "saddle's energy from the gas", "definition": "The energy of saddle 2 less that of the reactants apart. It's negative where the saddle lies below the gas's level.", "eV": {"r²SCAN+rVV10": -0.58, "CCSD(T) on a cluster": -0.18, "HSE06-D3(BJ)": -0.28, "rev-vdW-DF2": -0.43, "RPBE": 0.75, "ωB97M-V on a cluster": -0.36}, "agreement": "The slab's 3 methods with dispersion agree on the sign, and span 0.30 eV, or 52% of r²SCAN+rVV10's value. RPBE, without dispersion, has the opposite sign to r²SCAN+rVV10.", "zero_point_term_to_add_eV": {"r²SCAN+rVV10": 0.15}}, {"quantity": "reverse barrier", "definition": "The energy of saddle 2 less that of the path's end. It's the largest such rise on the way back from the path's end.", "eV": {"r²SCAN+rVV10": 1.49, "CCSD(T) on a cluster": 1.8, "HSE06-D3(BJ)": 1.74, "rev-vdW-DF2": 1.55, "RPBE": 2.23, "ωB97M-V on a cluster": 1.66}, "agreement": "The slab's 3 methods with dispersion span 0.25 eV, or 17% of r²SCAN+rVV10's value.", "zero_point_term_to_add_eV": {"r²SCAN+rVV10": 0.01}}, {"quantity": "adsorption energy", "definition": "The energy of the adsorbed complex less that of the reactants apart. It's negative where the gas binds, before it reacts. Only places near the reacting sites were searched.", "eV": {"r²SCAN+rVV10": -1.54, "CCSD(T) on a cluster": -1.38, "HSE06-D3(BJ)": -1.47, "rev-vdW-DF2": -1.45, "RPBE": -0.4, "ωB97M-V on a cluster": -1.43}, "agreement": "The slab's 3 methods with dispersion agree on the sign, and span 0.09 eV, or 6% of r²SCAN+rVV10's value. RPBE, without dispersion, has the same sign as r²SCAN+rVV10.", "zero_point_term_to_add_eV": {"r²SCAN+rVV10": 0.13}}, {"quantity": "reaction energy", "definition": "The energy of the products apart less that of the reactants apart. It's negative where the step releases energy. The surface after was relaxed from this path's end, and may not be in its lowest form.", "eV": {"r²SCAN+rVV10": -1.36, "CCSD(T) on a cluster": -1.33, "HSE06-D3(BJ)": -1.35, "rev-vdW-DF2": -1.31, "RPBE": -1.32, "ωB97M-V on a cluster": -1.36}, "agreement": "The slab's 3 methods with dispersion agree on the sign, and span 0.05 eV, or 4% of r²SCAN+rVV10's value. RPBE, without dispersion, has the same sign as r²SCAN+rVV10.", "zero_point_term_to_add_eV": {"r²SCAN+rVV10": 0.08}}, {"quantity": "reaction energy before anything leaves", "definition": "The energy of the path's end less that of the reactants apart.", "eV": {"r²SCAN+rVV10": -2.07, "CCSD(T) on a cluster": -1.97, "HSE06-D3(BJ)": -2.02, "rev-vdW-DF2": -1.97, "RPBE": -1.47, "ωB97M-V on a cluster": -2.01}, "agreement": "The slab's 3 methods with dispersion agree on the sign, and span 0.10 eV, or 5% of r²SCAN+rVV10's value. RPBE, without dispersion, has the same sign as r²SCAN+rVV10.", "zero_point_term_to_add_eV": {"r²SCAN+rVV10": 0.14}}, {"quantity": "desorption energy of what leaves", "definition": "The energy of the products apart less that of the path's end. It includes the surface's relaxation afterwards, and no barrier to it was searched for.", "eV": {"r²SCAN+rVV10": 0.71, "CCSD(T) on a cluster": 0.64, "HSE06-D3(BJ)": 0.67, "rev-vdW-DF2": 0.66, "RPBE": 0.15, "ωB97M-V on a cluster": 0.65}, "agreement": "The slab's 3 methods with dispersion agree on the sign, and span 0.05 eV, or 7% of r²SCAN+rVV10's value. RPBE, without dispersion, has the same sign as r²SCAN+rVV10.", "zero_point_term_to_add_eV": {"r²SCAN+rVV10": -0.07}}], "rate_constants": {"about": "log₁₀ of rates in s⁻¹ over one saddle at one site, by harmonic transition-state theory. Each takes its method's energies, and r²SCAN+rVV10's quantum vibrations of the atoms that the zero-point terms cover, with those under 50 cm⁻¹ raised to that. The spread is that of the methods with dispersion. It isn't the whole error, since tunnelling, other paths, anharmonic motion and the other atoms' entropy are left out. None is given where a barrier is too low for the theory, or from a molecule that the method binds by under 3kT. They haven't been checked against measurements, and aren't rates of growth or etching.", "tables": [{"of": "From the adsorbed complex over saddle 2. The molecule can desorb instead, so this doesn't rank gases by how readily they react.", "rates": [{"celsius": 25, "log10_per_second": {"r²SCAN+rVV10": -4.7, "CCSD(T) on a cluster": -8.8, "HSE06-D3(BJ)": -8.4, "rev-vdW-DF2": -5.7, "RPBE": -7.8, "ωB97M-V on a cluster": -6.5}, "spread_in_decades": 4.1}, {"celsius": 250, "log10_per_second": {"r²SCAN+rVV10": 2.5, "CCSD(T) on a cluster": 0.2, "HSE06-D3(BJ)": 0.4, "rev-vdW-DF2": 2.0, "RPBE": 0.7, "ωB97M-V on a cluster": 1.5}, "spread_in_decades": 2.3}, {"celsius": 600, "log10_per_second": {"r²SCAN+rVV10": 6.3, "CCSD(T) on a cluster": 4.9, "HSE06-D3(BJ)": 5.1, "rev-vdW-DF2": 6.0, "RPBE": 5.3, "ωB97M-V on a cluster": 5.7}, "spread_in_decades": 1.4}]}, {"of": "Backwards from the path's end over saddle 2. The molecule can desorb instead, so this doesn't rank gases by how readily they react.", "rates": [{"celsius": 25, "log10_per_second": {"r²SCAN+rVV10": -13.3, "CCSD(T) on a cluster": -18.4, "HSE06-D3(BJ)": -17.5, "rev-vdW-DF2": -14.2, "RPBE": -25.7, "ωB97M-V on a cluster": -16.1}, "spread_in_decades": 5.1}, {"celsius": 250, "log10_per_second": {"r²SCAN+rVV10": -2.5, "CCSD(T) on a cluster": -5.4, "HSE06-D3(BJ)": -4.9, "rev-vdW-DF2": -3.0, "RPBE": null, "ωB97M-V on a cluster": -4.1}, "spread_in_decades": 2.9}, {"celsius": 600, "log10_per_second": {"r²SCAN+rVV10": 3.2, "CCSD(T) on a cluster": 1.5, "HSE06-D3(BJ)": 1.8, "rev-vdW-DF2": 2.9, "RPBE": null, "ωB97M-V on a cluster": 2.3}, "spread_in_decades": 1.7}]}]}, "notes": ["Where two minima follow each other on the path, the saddle between them wasn't located. They can differ in conformation or in bonding.", "Si74–O78 parted between intermediate 3 and the path's end, along a rough scan that rose by 0.04 eV at most and stayed below the highest saddle.", "A separate search over sites and conformers found no product of this equation alone that lies more than 0.05 eV below this path's."], "states": {"about": "All of these are r²SCAN+rVV10's, unless a key names another method. An atom's number is its place in the cell, and a bonded neighbour is any atom within about 1.3 times the sum of the covalent radii, which at a saddle can be a mere contact. Energies count from the surface before the step, with any arriving gas far away. An imaginary wavenumber is from DFT's curvature along a direction that the optimiser's model gave, so its size is roughly a lower limit. Stiff vibrations are the harmonic ones above 1300 cm⁻¹, of the atoms around the reacting bonds alone. A slab's gap and edges are those of the whole thin slab at its k-points, surface states and underside included, so they aren't the material's own. Where a molecule has no bound empty level, its LUMO is a state of its box. The dipole is the whole cell's, and is positive where its positive end is on top. Bader's charges are from VASP's smooth valence density, in basins that critic2 found, and in tests lay up to 0.23 e from those of our DFT code (about 6% of Si's, and 10% of H's). ", "in_order": [{"state": "the surface before the step", "is": "a minimum", "lengths_Å": {"Si74–O78": 1.61}, "bonded_neighbours_Å": {"Si74": "F100 1.58, O77 1.60, O78 1.61, O63 1.63", "O78": "Si74 1.61, Si71 1.63"}, "bader_charges_e": {"Si74": 3.25, "O78": -1.64}, "gap_eV": {"r²SCAN+rVV10": 6.22, "HSE06-D3(BJ)": 7.35}, "band_edges_from_the_vacuum_eV": {"r²SCAN+rVV10": {"highest_filled": -8.31, "lowest_empty": -2.09}, "HSE06-D3(BJ)": {"highest_filled": -9.27, "lowest_empty": -1.92}}, "dipole_e_Å": -0.65, "angles_deg": {"Si74–O78–Si71": 155}}, {"state": "the first arriving gas", "is": "a molecule of HF", "lengths_Å": {"F101–H102": 0.92}, "stiff_vibrations_per_cm": [4055], "bonded_neighbours_Å": {"F101": "H102 0.92", "H102": "F101 0.92"}, "bader_charges_e": {"F101": -0.77, "H102": 0.77}, "homo_lumo_gap_eV": {"r²SCAN+rVV10": 9.72, "HSE06-D3(BJ)": 10.73}}, {"state": "the second arriving gas", "is": "a molecule of C₃H₈O", "lengths_Å": {"O106–H114": 0.96}, "bonded_neighbours_Å": {"O106": "H114 0.96, C104 1.43", "H114": "O106 0.96"}, "bader_charges_e": {"O106": -1.18, "H114": 0.61}, "homo_lumo_gap_eV": {"r²SCAN+rVV10": 6.25, "HSE06-D3(BJ)": 6.87}}, {"state": "the adsorbed complex", "is": "a minimum off the path, the lowest that was found with the gas whole, which may lie at another site", "energy_eV": -1.54, "lengths_Å": {"O106–H102": 1.44, "F101–H102": 1.0, "O106–H114": 0.97, "F101–H93": 1.7, "H114–O56": 1.98}, "bonded_neighbours_Å": {"O56": "Si62 1.66, Si41 1.66", "H93": "O92 0.98", "F101": "H102 1.00", "H102": "F101 1.00", "O106": "H114 0.97, C104 1.46", "H114": "O106 0.97"}, "bader_charges_e": {"O56": -1.62, "H93": 0.73, "F101": -0.81, "H102": 0.75, "O106": -1.21, "H114": 0.67, "sum over the atoms from the gas": 0.01}, "gap_eV": {"r²SCAN+rVV10": 5.87, "HSE06-D3(BJ)": 6.95}, "dipole_e_Å": -0.69}, {"state": "the path's start", "is": "a minimum", "energy_eV": -1.12, "lengths_Å": {"Si74–F101": 3.11, "O106–H102": 1.27, "O78–H114": 3.2, "F101–H102": 1.08, "O106–H114": 0.98, "Si74–O78": 1.63}}, {"state": "saddle 1", "is": "a saddle", "energy_eV": -0.84, "lengths_Å": {"Si74–F101": 2.19, "O106–H102": 1.15, "O78–H114": 3.1, "F101–H102": 1.2, "O106–H114": 0.99, "Si74–O78": 1.66}, "angles_deg": {"H102–F101–Si74": 110, "O78–Si74–F101": 79, "F101–H102–O106": 171, "H114–O106–H102": 100, "O106–H114–O78": 101, "Si74–O78–H114": 104}, "bonded_neighbours_Å": {"Si74": "F100 1.59, F101 2.19, O77 1.63, O63 1.64, O78 1.66", "O78": "Si71 1.61, Si74 1.66", "F101": "H102 1.20, Si74 2.19", "H102": "O106 1.15, F101 1.20", "O106": "H114 0.99, H102 1.15, C104 1.48", "H114": "O106 0.99"}, "bader_charges_e": {"Si74": 3.26, "O78": -1.62, "F101": -0.8, "H102": 0.7, "O106": -1.21, "H114": 0.69}, "gap_eV": {"r²SCAN+rVV10": 6.03, "HSE06-D3(BJ)": 7.14}, "dipole_e_Å": 0.05}, {"state": "intermediate 1", "is": "a minimum", "energy_eV": -0.89, "lengths_Å": {"Si74–F101": 1.84, "O106–H102": 1.03, "O78–H114": 2.95, "F101–H102": 1.45, "O106–H114": 1.02, "Si74–O78": 1.7}}, {"state": "intermediate 2", "is": "a minimum", "energy_eV": -0.84, "lengths_Å": {"Si74–F101": 1.72, "O106–H102": 1.0, "O78–H114": 2.59, "F101–H102": 2.74, "O106–H114": 1.03, "Si74–O78": 1.7}}, {"state": "saddle 2", "is": "a saddle", "energy_eV": -0.58, "lengths_Å": {"Si74–F101": 1.71, "O106–H102": 1.01, "O78–H114": 1.87, "F101–H102": 3.03, "O106–H114": 1.0, "Si74–O78": 1.72}, "angles_deg": {"H102–F101–Si74": 59, "O78–Si74–F101": 87, "F101–H102–O106": 113, "H114–O106–H102": 101, "O106–H114–O78": 140, "Si74–O78–H114": 101}, "imaginary_wavenumber_per_cm": 213, "bonded_neighbours_Å": {"Si74": "F100 1.67, F101 1.71, O63 1.68, O77 1.68, O78 1.72", "O78": "Si71 1.63, Si74 1.72", "F101": "Si74 1.71", "H102": "O106 1.01", "O106": "H114 1.00, H102 1.01, C104 1.53", "H114": "O106 1.00"}, "bader_charges_e": {"Si74": 3.27, "O78": -1.62, "F101": -0.86, "H102": 0.74, "O106": -1.23, "H114": 0.7}, "gap_eV": {"r²SCAN+rVV10": 6.17, "HSE06-D3(BJ)": 7.22}, "dipole_e_Å": 0.33}, {"state": "intermediate 3", "is": "a minimum", "energy_eV": -0.74, "lengths_Å": {"Si74–F101": 1.68, "O106–H102": 0.97, "O78–H114": 1.07, "F101–H102": 4.19, "O106–H114": 1.42, "Si74–O78": 1.89}}, {"state": "the path's end", "is": "a minimum", "energy_eV": -2.07, "lengths_Å": {"Si74–F101": 1.59, "O106–H102": 0.96, "O78–H114": 1.0, "F101–H102": 5.07, "O106–H114": 1.63, "Si74–O78": 4.29}, "bonded_neighbours_Å": {"Si74": "F100 1.57, F101 1.59, O77 1.59, O63 1.60", "O78": "H114 1.00, Si71 1.62", "F101": "Si74 1.59", "H102": "O106 0.96", "O106": "H102 0.96, C104 1.46", "H114": "O78 1.00"}, "bader_charges_e": {"Si74": 3.27, "O78": -1.51, "F101": -0.84, "H102": 0.61, "O106": -1.16, "H114": 0.7}, "gap_eV": {"r²SCAN+rVV10": 5.98, "HSE06-D3(BJ)": 7.02}, "dipole_e_Å": 0.0}, {"state": "the surface after the step", "is": "a minimum", "lengths_Å": {"Si74–F101": 1.58, "O78–H114": 0.96, "Si74–O78": 4.32}, "stiff_vibrations_per_cm": [3848], "bonded_neighbours_Å": {"Si74": "F100 1.57, F101 1.58, O77 1.60, O63 1.60", "O78": "H114 0.96, Si71 1.64", "F101": "Si74 1.58", "H114": "O78 0.96"}, "bader_charges_e": {"Si74": 3.27, "O78": -1.45, "F101": -0.84, "H114": 0.67}, "gap_eV": {"r²SCAN+rVV10": 6.18, "HSE06-D3(BJ)": 7.31}, "band_edges_from_the_vacuum_eV": {"r²SCAN+rVV10": {"highest_filled": -8.11, "lowest_empty": -1.93}, "HSE06-D3(BJ)": {"highest_filled": -9.08, "lowest_empty": -1.77}}, "dipole_e_Å": -0.49}, {"state": "the leaving gas", "is": "a molecule of C₃H₈O", "lengths_Å": {"O106–H102": 0.96}, "bonded_neighbours_Å": {"H102": "O106 0.96", "O106": "H102 0.96, C104 1.43"}, "bader_charges_e": {"H102": 0.59, "O106": -1.15}, "homo_lumo_gap_eV": {"r²SCAN+rVV10": 6.26, "HSE06-D3(BJ)": 6.88}}]}, "structures": {"about": "Positions in Å of the reacting groups and the atoms that hold them, with the vacuum along +z. The minima and saddles are r²SCAN+rVV10's. The slab is periodic in its plane, so two bonded atoms may be printed a cell apart.", "the path's start": "O63 7.20 2.77 13.57; Si71 10.32 0.60 14.46; Si74 7.43 1.78 14.84; O77 6.23 0.71 14.88; O78 8.78 0.87 14.87; F100 7.34 2.59 16.18; F101 9.94 3.35 15.76; H102 10.05 2.90 16.74; C103 8.61 3.33 19.11; C104 9.15 1.99 18.68; C105 9.63 1.12 19.82; O106 10.30 2.26 17.81; H107 9.37 3.88 19.68; H108 8.31 3.93 18.25; H109 7.74 3.19 19.74; H110 8.40 1.45 18.08; H111 10.04 0.18 19.46; H112 10.39 1.64 20.40; H113 8.79 0.88 20.48; H114 10.64 1.43 17.41", "saddle 1": "O63 7.19 2.78 13.57; Si71 10.33 0.54 14.44; Si74 7.54 1.83 14.86; O77 6.30 0.77 14.86; O78 8.79 0.74 14.88; F100 7.25 2.54 16.25; F101 9.25 3.17 15.08; H102 9.75 3.03 16.16; C103 8.91 3.81 18.76; C104 9.54 2.51 18.33; C105 10.48 1.91 19.35; O106 10.35 2.80 17.12; H107 9.69 4.53 19.03; H108 8.29 4.23 17.97; H109 8.28 3.63 19.63; H110 8.77 1.78 18.03; H111 10.94 0.99 18.98; H112 11.27 2.62 19.60; H113 9.92 1.67 20.26; H114 10.84 1.99 16.83", "saddle 2": "O63 7.05 2.72 13.53; Si71 10.37 0.54 14.45; Si74 7.63 1.89 14.86; O77 6.38 0.77 14.90; O78 8.80 0.64 14.90; F100 7.23 2.36 16.41; F101 8.93 3.00 14.99; H102 7.99 1.38 17.37; C103 7.18 -0.47 19.21; C104 7.82 -0.65 17.86; C105 8.79 -1.79 17.74; O106 8.62 0.63 17.61; H107 7.93 -0.40 19.99; H108 6.54 0.42 19.23; H109 6.55 -1.34 19.41; H110 7.08 -0.67 17.05; H111 9.29 -1.79 16.77; H112 9.54 -1.75 18.53; H113 8.23 -2.73 17.81; H114 9.11 0.51 16.74", "the path's end": "O63 6.73 3.10 13.23; Si71 10.71 0.32 14.57; Si74 5.90 2.48 14.46; O77 6.24 0.96 14.75; O78 9.41 0.29 15.55; F100 4.36 2.68 14.23; F101 6.27 3.33 15.75; H102 8.65 -0.22 18.48; C103 9.02 -2.53 19.50; C104 9.11 -2.10 18.05; C105 10.25 -2.76 17.31; O106 9.35 -0.66 17.99; H107 9.96 -2.32 20.02; H108 8.21 -2.00 20.02; H109 8.81 -3.60 19.57; H110 8.16 -2.31 17.54; H111 10.26 -2.48 16.26; H112 11.21 -2.49 17.76; H113 10.14 -3.84 17.36; H114 9.50 -0.03 16.49"}, "notes_on_the_results": {"doubts": ["The search met a form of the surface 0.25 eV below the one that it began from, and energies count from the lower. A state that doesn't share that form may be too high by about as much.", "The path's start lies 0.42 eV above the adsorbed complex. No path up to it was converged, so a higher saddle may lie there."]}, "run_times": ["search for the lowest product with the learned potential PET-MAD and D3(BJ), 2 runs (102 to 114 atoms): 595 to 700 s each on 16 vCPUs (AMD EPYC, Intel Xeon).", "search for the step's paths with the learned potential PET-MAD and D3(BJ) (114 atoms): 6,715 s on 16 vCPUs (AMD EPYC).", "starts for a second search with the learned potential PET-MAD and D3(BJ) (114 atoms): 472 s on 8 vCPUs (AMD EPYC).", "searches for saddles and their ends with a learned potential, and not DFT (114 atoms): 204 s on one shared H100.", "single points on a second search's paths with the learned potential PET-MAD and D3(BJ) (114 atoms): 295 s on 4 vCPUs (Intel Xeon).", "first guesses at the step's saddles with the learned potential PET-MAD and D3(BJ) (102 atoms): 451 s on 16 vCPUs (AMD EPYC).", "relaxations with a learned potential, and not DFT (102 atoms): 62 s on one shared H100.", "checks of the proposed structures with the learned potential PET-MAD and D3(BJ) (102 atoms): 35 s on 8 vCPUs (Intel Xeon).", "search for adsorbed complexes with the learned potential PET-MAD and D3(BJ), 2 runs (114 atoms): 914 to 990 s each on 16 vCPUs (AMD EPYC).", "single points of a molecule or a capped cluster in HSE06-D3(BJ), ωB97M-V, r²SCAN+rVV10, in a triple-zeta basis, in PySCF, 5 runs (2 to 13 atoms): 10 to 105 s each on 8 vCPUs (AMD EPYC).", "CCSD(T) of a molecule or a capped cluster in a triple-zeta basis, with MP2 in a quadruple-zeta one, in PySCF, 4 runs (2 to 12 atoms): 10 to 159 s each on 8 vCPUs (AMD EPYC).", "single points of a molecule or a capped cluster in HSE06-D3(BJ), ωB97M-V, r²SCAN+rVV10, in a triple-zeta basis, in PySCF, 4 runs (25 atoms): 126 to 149 s each on 16 vCPUs (AMD EPYC).", "CCSD(T) of a molecule or a capped cluster in a triple-zeta basis, with MP2 in a quadruple-zeta one, in PySCF, 4 runs (13 to 25 atoms): 113 to 2,975 s each on 16 vCPUs (AMD EPYC).", "CCSD(T) of a molecule or a capped cluster in a triple-zeta basis, with MP2 in a quadruple-zeta one, in PySCF, in which at least one calculation stopped for want of memory (25 atoms): 64 s on 16 vCPUs (AMD EPYC).", "CCSD(T) of a molecule or a capped cluster in a triple-zeta basis, with MP2 in a quadruple-zeta one, in PySCF (25 atoms): 1,792 s on 32 vCPUs (Intel Xeon)."]}